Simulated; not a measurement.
{"formula": "LiCu3MnTe4", "space_group": "P-43m", "property": "band gap", "method": {"name": "HSE06, without phonons or spin–orbit coupling", "program": "dft", "known_error": "In our tests HSE06 left no gap in two magnets that are measured to have one of about 1 eV or more."}, "notes": ["The calculation keeps the crystal's symmetry, so it could miss a gap that needs orbitals or charges to order, or atoms to pair.", "The remaining notes are on the crystal's structure and ground state.", "r²SCAN can give a metal moments that are too large, or that the real one lacks, and can choose the wrong order."], "structure": {"cell": {"a": 6.063}, "sites": [["Li", "1a", 0, 0, 0], ["Cu", "3c", 0, 0.5, 0.5], ["Mn", "1b", 0.5, 0.5, 0.5], ["Te", "4e", 0.2519, 0.2519, 0.2519]], "relaxed_in": "r²SCAN", "starting_structure": "a calculated one from the Open Quantum Materials Database"}, "values": {"band_gap_eV": 0.0}, "ground_state": {"method": "r²SCAN", "program": "dft", "energy_above_hull_meV_per_atom": 58, "band_gap_eV": 0.0, "band_gap_with_spin_orbit_eV": 0.0, "magnetic_order": "ferromagnetic"}, "notes_on_the_results": {"notes": ["It isn't counted as a half-metal in HSE06: the minority spin has a gap of 2.63 eV, but the Fermi level lies at or beyond its lower edge."]}, "run_times": {"this_property": ["HSE06 single point with band energies, 2 runs (9 atoms, 5×5×5 k-mesh, spin-polarised): 58 s (bands at 1 k-point) and 2.5 min (bands at 5 k-points) on 16 vCPUs (Intel Xeon).", "HSE06 single point with band energies (9 atoms, 5×5×5 k-mesh, bands at 5 k-points, spin-polarised): 90 s on 32 vCPUs (Intel Xeon).", "PBEsol+U single point, 2 runs (9 atoms, 3×3×3 k-mesh, spin-polarised): 7 to 8 s each on 4 vCPUs (Intel Xeon).", "PBEsol+U search for the lowest filling of the orbitals (9 atoms, 3×3×3 k-mesh, spin-polarised, light settings): 9 s on 4 vCPUs (Intel Xeon).", "Together these used 1.8 vCPU-hours."]}}